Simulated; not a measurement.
{"formula": "Mg5CrS6", "space_group": "C2/m", "property": "magnetocrystalline anisotropy and orbital moments", "method": {"name": "r²SCAN with spin–orbit coupling, in the projected form, by second variation", "program": "dft", "known_error": "Our tests hardly cover such a crystal, and so don't give its error. r²SCAN has no unique form for spins that can tilt. On 60 random magnets with small cells, in the DFT code but with older PAW data and coarser k-meshes, the spin–orbit part in its multicollinear form, which we trust less, differed from the projected form's by a median of 21%, and had the other sign for 6. In the projected form, second variation came within 10% of self-consistent runs for 56 of the 58 of those that had both."}, "notes": ["In the calculated order, spins are opposed in half of the Cr–Cr pairs at 6.32 Å and in all at 6.37 Å. The real crystal's pattern can be another.", "The anisotropy is for 0 K, and includes the dipolar energy. We haven't tested the orbital moments against measurements.", "The remaining notes are on the crystal's structure and ground state.", "r²SCAN can choose the wrong magnetic order, or give one to a crystal that really has none.", "r²SCAN puts the magnetic metals Cr, Fe and Co too low in energy beside many of their compounds, so this crystal's energy above the hull may be too high."], "caution": "Some of these results are doubtful; see the notes after them.", "values": {"anisotropy_constant_MJ_per_m3": 0.0004, "anisotropy_energy_meV_per_magnetic_atom": 0.0005, "hard_axis": "[−0.96 0 1]", "direction_is_clear_of_the_known_error": false, "orbital_moments_μB": {"spins along [1 0 0.98]": {"Cr": -0.023}, "spins along b": {"Cr": -0.023}}}, "structure": {"cell": {"a": 6.326, "b": 11.064, "c": 6.323, "beta": 108.52}, "sites": [["Mg", "2a", 0, 0, 0], ["Mg", "4g", 0, 0.333, 0], ["Mg", "4h", 0, 0.1685, 0.5], ["Cr", "2d", 0, 0.5, 0.5], ["S", "4i", 0.2589, 0, 0.7412], ["S", "8j", 0.2544, 0.3337, 0.7524]], "relaxed_in": "r²SCAN", "starting_structure": "a calculated one from the Alexandria database"}, "ground_state": {"method": "r²SCAN", "program": "dft", "energy_above_hull_meV_per_atom": 34, "magnetic_order": "antiferromagnetic"}, "notes_on_the_results": {"notes": ["These values may be far off, even in sign, since it is an insulator whose Cr has 4 of one spin's d orbitals, and none of the other's, over 80% full.", "Spin–orbit coupling is added to the collinear state by second variation. In r²SCAN the spin moments within atomic spheres are Cr ±3.44 μB. Without spin–orbit coupling, and on a rough k-mesh, the gap is about 0.6 eV.", "The easiest direction comes out as [1 0 0.98]. Spins along b cost 0.0005 meV per magnetic atom more, and along [−0.96 0 1], the hardest, 0.3679. The barrier between the first two is K = 0.0004 MJ/m³, to within about 0.0001 from the k-points and their smearing. K is less than semilocal functionals usually miss by in an insulator, so which direction is easier isn't settled.", "In meV per magnetic atom, the energy along b less that along [1 0 0.98] is made of −0.0055 from spin–orbit coupling in second variation and +0.0061 from the dipolar fields between the atoms (without a sample's shape). Half the change in each element's spin–orbit energy is Mg +0.0000, Cr −0.0036, S −0.0019. That splits what two elements cause together equally between them, and would add up to the first part if second order were exact.", "Orbital moments are means over a site's atoms, projected on orthogonalised (Löwdin) atomic orbitals, in second variation, and positive where parallel to the atom's spin.", "The dipolar part is summed over the spin density of the run without spin–orbit coupling. It leaves out each atom's field on itself, taking an atom to be all the points that lie nearest to it. With touching spheres as the atoms, it would be +0.0058 meV per magnetic atom, in place of +0.0061.", "In its projected form, r²SCAN sees the spin density only along the direction that is being tested, so a tilt of the spins away from that direction has no exchange field.", "The finest k-mesh has 360 points, with a smearing of 0.05 eV. The directions are compared by their free energies at that smearing. The PAW data and the cutoff, of 528 eV, are the defaults of the DFT code.", "The remaining notes are on the crystal's structure and ground state.", "Without a U, the gap in r²SCAN of a compound with moments on an open d shell can be several times too narrow."]}, "run_times": {"this_property": ["r²SCAN single point (24 atoms, 45 k-points, spin-polarised): 31 s on 4 vCPUs (Intel Xeon).", "NumPy and SciPy, dipolar sum over the spin density: 26 s on 4 vCPUs (Intel Xeon).", "r²SCAN single point with force-theorem magnetic anisotropy, continued from the converged state (24 atoms, 45 k-points, 360-point k-mesh for the non-self-consistent bands, spin-polarised): 29 min on 4 vCPUs (Intel Xeon).", "Together these used 2.0 vCPU-hours."]}}